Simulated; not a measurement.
{"formula": "Sc2HfZr4Ti", "space_group": "P4/mmm", "property": "relaxed structure and formation energy", "method": {"name": "r²SCAN", "program": "dft", "known_error": "On alloys and other crystals with few anions or none in our tests, it missed measured formation enthalpies by 0.05 eV per atom and volumes by 1.5% on average. Its competing phases and elements may have used any of our builds. Put on one zero, their energies agreed within 0.13 meV per atom in nine of ten, but about one magnetic run in fifty ended in another state."}, "notes": ["A learned potential took the relaxation's first steps, and DFT finished it. No distortion of lower symmetry was looked for, except any that an order of spins or orbitals brings, so the crystal may be unstable against one.", "The values with spin–orbit coupling rest on a further run, with no atom moved and the spins started along c. All the others leave it out.", "The hull is built from a list of measured and predicted phases of these elements, in the same method. Most of those were relaxed by a learned potential and then loosely by DFT, which in a few left the potential's cell as it was.", "In our tests the cohesive energies of 22 transition metals missed by 0.4 eV per atom on average, and a compound carries its elements' errors in proportion.", "The states at the Fermi level are averaged over about 0.1 eV.", "A label such as Sc1 counts that element's sites, in the structure's order.", "Our list of phases has no other structure of this formula, so none was compared.", "r²SCAN can give a metal moments that are too large, or that the real one lacks, and can choose the wrong order."], "caution": "Some of these results are doubtful; see the notes after them.", "values": {"formation_energy_eV_per_atom": 0.092, "energy_above_hull_meV_per_atom": 109, "cohesive_energy_eV_per_atom": 5.14, "band_gap_eV": 0.0, "states_at_fermi_level_per_eV_per_atom": 1.33, "unenhanced_sommerfeld_coefficient_mJ_per_K2_per_mol_of_atoms": 3.14, "density_g_per_cm3": 6.23, "volume_Å3_per_atom": 22.7, "magnetic_order": "antiferromagnetic", "kind_of_order_is_decided_in_this_method": true, "net_moment_μB_per_formula_unit": 0.0, "formation_energy_with_spin_orbit_eV_per_atom": 0.09, "band_gap_with_spin_orbit_eV": 0.0, "states_at_fermi_level_with_spin_orbit_per_eV_per_atom": 1.33, "dimensions_of_bonding": 3, "is_polar": false, "nearest_neighbours_Å": {"Sc–Zr": 3.16, "Zr–Ti": 3.16, "Sc–Hf": 3.18}, "neighbours": {"Sc1": "8 Zr at 3.16 Å and 4 Ti at 3.18 Å [cuboctahedron]", "Sc2": "4 Hf at 3.18 Å and 8 Zr at 3.19 Å [cuboctahedron]", "Hf": "4 Sc at 3.18 Å and 8 Zr at 3.19 Å [cuboctahedron]", "Zr": "4 Sc (2 at 3.16 and 2 at 3.19 Å), 2 Ti at 3.16 Å, 4 Zr at 3.18 Å and 2 Hf at 3.19 Å [cuboctahedron]", "Ti": "8 Zr at 3.16 Å and 4 Sc at 3.18 Å [cuboctahedron]"}, "lowest_mixture_of_other_formulas": [{"formula": "ScZr8", "space_group": "P6/mmm", "share_of_atoms": 0.422, "formation_energy_eV_per_atom": -0.02, "structure_is_by_analogy": true}, {"formula": "Sc", "share_of_atoms": 0.203}, {"formula": "HfTi2", "space_group": "P6/mmm", "share_of_atoms": 0.188, "formation_energy_eV_per_atom": -0.017, "structure_is_from": "OQMD"}, {"formula": "HfZr2", "space_group": "P6/mmm", "share_of_atoms": 0.188, "formation_energy_eV_per_atom": -0.03, "structure_is_from": "OQMD"}], "energy_above_that_mixture_meV_per_atom": 109}, "structure": {"cell": {"a": 4.503, "c": 8.957}, "sites": [["Sc", "1a", 0, 0, 0], ["Sc", "1d", 0.5, 0.5, 0.5], ["Hf", "1b", 0, 0, 0.5], ["Zr", "4i", 0, 0.5, 0.2482], ["Ti", "1c", 0.5, 0.5, 0]], "relaxed_in": "r²SCAN", "before_relaxation": {"source": "a calculated one from the Alexandria database", "space_group": "P4/mmm", "cell": {"a": 4.493, "c": 8.862}, "sites": [["Sc", "1a", 0, 0, 0], ["Sc", "1d", 0.5, 0.5, 0.5], ["Hf", "1b", 0, 0, 0.5], ["Zr", "4i", 0, 0.5, 0.2459], ["Ti", "1c", 0.5, 0.5, 0]]}}, "notes_on_the_results": {"notes": ["The formation energy is relative to hcp Sc (ferromagnetic in r²SCAN, unlike the real metal; the moments lower that metal by about 40 meV per Sc atom), hcp Hf, ω-Zr (lower in r²SCAN than its usual form) and ω-Ti (lower in r²SCAN than its usual form).", "In its magnetic order, a distortion shifts atoms by up to 0.02 Å, which is averaged out in the structure that is given."]}, "run_times": {"relaxation_and_ground_state": ["The learned potential PET-MAD, first guess at the structure, which DFT may not use (8 atoms): 11 s on 4 vCPUs (AMD EPYC).", "r²SCAN single point, 13 runs: from 13 s (8 atoms, 192 k-points, light settings) to 2.9 min (8 atoms, 486 k-points, spin-polarised) on 4 vCPUs, summing to 11 min.", "r²SCAN single point, 4 runs (16 atoms, spin-polarised): from 12 s (96 k-points, light settings) to 29 s (256 k-points) on 16 vCPUs, summing to 77 s.", "r²SCAN relaxation, 3 runs (spin-polarised, 5 steps): from 17 s (8 atoms, 192 k-points) to 52 s (16 atoms, 112 k-points) on 16 vCPUs, summing to 87 s.", "r²SCAN single point (16 atoms, 98 k-points, spin-polarised, light settings): 4.3 min on 4 vCPUs (Intel Xeon).", "r²SCAN single point with band energies (16 atoms, 256 k-points, bands at 120 k-points, spin-polarised): 44 s on 16 vCPUs (AMD EPYC).", "r²SCAN single point with density of states (16 atoms, 60 k-points, 480-point k-mesh for the density of states, spin-polarised): 30 s on 16 vCPUs (AMD EPYC).", "r²SCAN+SOC single point with density of states (16 atoms, 60 k-points, 480-point k-mesh for the density of states): 97 s on 16 vCPUs (AMD EPYC).", "Together these used 2.5 vCPU-hours."]}}